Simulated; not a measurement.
{"formula": "C2H24Co2N22O8", "space_group": "P-1", "property": "effective masses", "method": {"name": "r²SCAN+rVV10 without spin–orbit coupling or phonons, as the bare bands' conductivity masses, averaged over each edge's carriers at 300 K", "program": "The DFT code and BoltzTraP2 26.3.1"}, "notes": ["A carrier's mass is the harmonic mean over directions.", "The distance to the next band is the least at one k-point, among the states within 0.1 eV of the edge.", "A density-of-states mass gives the effective density of states at 300 K, and can lie under the conductivity mass where a band isn't parabolic.", "Values are capped at 50 mₑ. A heavier mass is only rough, and the interpolation's noise can make it far too light.", "Coordinates of k are in the reciprocal axes of the conventional cell.", "The remaining notes are on the crystal's structure and ground state.", "In a crystal of molecules, the gap in r²SCAN+rVV10 was typically 35 to 45% narrower than by G₀W₀ in our tests."], "caution": "Some of these results are doubtful; see the notes after them.", "structure": {"cell": {"a": 7.078, "b": 7.197, "c": 10.091, "alpha": 96.49, "beta": 106.57, "gamma": 94.27}, "sites": [["Co", "2i", 0.0294, 0.2545, 0.2546], ["C", "2i", 0.4552, 0.3407, 0.8487], ["O", "2i", 0.045, 0.7117, 0.4909], ["O", "2i", 0.0808, 0.2047, 0.9941], ["O", "2i", 0.2793, 0.6301, 0.6539], ["O", "2i", 0.335, 0.1485, 0.1539], ["N", "2i", 0.0092, 0.5018, 0.8071], ["N", "2i", 0.0819, 0.0168, 0.3252], ["N", "2i", 0.116, 0.6896, 0.6144], ["N", "2i", 0.1655, 0.1964, 0.1186], ["N", "2i", 0.2184, 0.8566, 0.8832], ["N", "2i", 0.2779, 0.3675, 0.3919], ["N", "2i", 0.305, 0.2293, 0.7549], ["N", "2i", 0.3748, 0.6699, 0.1841], ["N", "2i", 0.3842, 0.1487, 0.6621], ["N", "2i", 0.4235, 0.7898, 0.3015], ["N", "2i", 0.4223, 0.4567, 0.9566], ["H", "2i", 0.0392, 0.0831, 0.7087], ["H", "2i", 0.0267, 0.4088, 0.7287], ["H", "2i", 0.1115, 0.5526, 0.1666], ["H", "2i", 0.1334, 0.5007, 0.8893], ["H", "2i", 0.12, 0.0368, 0.4317], ["H", "2i", 0.1987, 0.9589, 0.302], ["H", "2i", 0.226, 0.8092, 0.9759], ["H", "2i", 0.2261, 0.9997, 0.9031], ["H", "2i", 0.2916, 0.3175, 0.4845], ["H", "2i", 0.2858, 0.5103, 0.4132], ["H", "2i", 0.3387, 0.822, 0.8532], ["H", "2i", 0.396, 0.3336, 0.3586]], "relaxed_in": "r²SCAN+rVV10", "starting_structure": "a measured one from the Crystallography Open Database"}, "values": {"electron_mass_mₑ": 38, "electron_masses_by_direction_mₑ": {"at 4° from b": 17, "at 9° from a": "over 50", "at 4° from the normal to the ab plane": "over 50"}, "electron_density_of_states_mass_mₑ": 13, "effective_density_of_conduction_states_at_300_K_per_cm3": 1.1e+21, "conduction_bottom_at": "zone-boundary point k = (0.5, 0, −0.5)", "distance_to_the_next_conduction_band_eV": 0.93, "hole_mass_mₑ": 7.6, "hole_masses_by_direction_mₑ": {"at 17° from [10−1]": 3.4, "at 4° from [101]": 10, "at 2° from the normal to the ac plane": "over 50"}, "hole_density_of_states_mass_mₑ": 7.8, "effective_density_of_valence_states_at_300_K_per_cm3": 5.5e+20, "valence_top_at": "zone-boundary point k = (0, 0, 0.5)", "distance_to_the_next_valence_band_eV": 0.06}, "ground_state": {"method": "r²SCAN+rVV10", "program": "dft", "energy_above_hull_meV_per_atom": 255, "magnetic_order": "none"}, "notes_on_the_results": {"notes": ["Electrons, whose edge lies at the zone-boundary point k = (0.5, 0, −0.5): 16.9 mₑ at 4° from b, 69 at 9° from a and 200 at 4° from the normal to the ab plane, with a harmonic mean of 38.2. Their density-of-states mass, with all bands and valleys, is 12.5 mₑ. At the edge's own wavevector, the next band lies 0.99 eV higher. Among the states within 0.1 eV of the edge, that vertical distance falls to about 0.93 eV.", "Holes, whose edge lies at the zone-boundary point k = (0, 0, 0.5): 3.43 mₑ at 17° from [10−1], 10.5 at 4° from [101] and 110 at 2° from the normal to the ac plane, with a harmonic mean of 7.58. Their density-of-states mass, with all bands and valleys, is 7.82 mₑ. At the edge's own wavevector, the next band lies 0.21 eV lower. Among the states within 0.1 eV of the edge, that vertical distance falls to about 0.06 eV.", "HSE06 puts the valence top at zone-boundary point k = (0.5, 0, −0.5), so the holes' masses may differ from these."], "on_the_method": {"known_error": "We have no test on crystals of molecules or on bands as narrow as its electrons' and holes', whose masses depend strongly on the functional, and whose real carriers often hop as small polarons."}}, "run_times": {"this_property": ["r²SCAN+rVV10 single point with band energies, 4 runs (58 atoms, 24 k-points): from 11 s (bands at 61 k-points) to 87 s (bands at 320 k-points) on 16 vCPUs, summing to 3.2 min.", "BoltzTraP2, band interpolation and Boltzmann transport (58 atoms, 9 bands, 321 irreducible k-points): 5 s on 4 vCPUs (AMD EPYC).", "Together these used 51 vCPU-minutes."]}}